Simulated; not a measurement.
{"formula": "Sr3Ga2GeSi", "space_group": "Imm2", "property": "electric field gradients and quadrupole couplings", "method": {"name": "r²SCAN", "program": "dft", "known_error": "In our tests on 74 crystals, 83 quadrupole couplings of various elements lay typically 10% from the measured ones, and within 25% four times in five, though small ones can be far off."}, "notes": ["The gradients are for atoms at rest. Vzz is the tensor's principal value of largest size. A coupling is the size of eQVzz/h, for the isotope's tabulated quadrupole moment Q (Stone, IAEA, INDC(NDS)-0833, 2021). A site's number counts its element's sites in the structure's order."], "caution": "Some of these results are doubtful; see the notes after them.", "structure": {"cell": {"a": 4.185, "b": 4.795, "c": 18.969}, "sites": [["Sr", "2a", 0, 0, 0], ["Sr", "2a", 0, 0, 0.3658], ["Sr", "2b", 0, 0.5, 0.6823], ["Ga", "2b", 0, 0.5, 0.1176], ["Ga", "2b", 0, 0.5, 0.2464], ["Ge", "2a", 0, 0, 0.822], ["Si", "2a", 0, 0, 0.5454]], "relaxed_in": "r²SCAN", "starting_structure": "a calculated one from the Open Quantum Materials Database"}, "values": {"sites": {"Sr1": {"Vzz_1e21_V_per_m2": -0.6, "asymmetry": 0.56, "isotope": "87Sr", "quadrupole_coupling_size_MHz": 4.45, "highest_NQR_line_MHz": 0.722}, "Sr2": {"Vzz_1e21_V_per_m2": -0.63, "asymmetry": 0.21, "isotope": "87Sr", "quadrupole_coupling_size_MHz": 4.64, "highest_NQR_line_MHz": 0.77}, "Sr3": {"Vzz_1e21_V_per_m2": -2.97, "asymmetry": 0.68, "isotope": "87Sr", "quadrupole_coupling_size_MHz": 21.9, "highest_NQR_line_MHz": 3.51}, "Ga1": {"Vzz_1e21_V_per_m2": -2.36, "asymmetry": 0.95, "Vzz_axis": "along c (towards a neighbouring Ga)", "isotope": "69Ga", "quadrupole_coupling_size_MHz": 9.76, "highest_NQR_line_MHz": 5.56}, "Ga2": {"Vzz_1e21_V_per_m2": -2.96, "asymmetry": 0.36, "Vzz_axis": "along c (towards a neighbouring Ga)", "isotope": "69Ga", "quadrupole_coupling_size_MHz": 12.2, "highest_NQR_line_MHz": 6.25}, "Ge": {"Vzz_1e21_V_per_m2": -4.83, "asymmetry": 0.67, "isotope": "73Ge", "quadrupole_coupling_size_MHz": 22.9, "highest_NQR_line_MHz": 3.67}, "Si": {"Vzz_1e21_V_per_m2": -1.77, "asymmetry": 0.88}}}, "ground_state": {"method": "r²SCAN", "program": "dft", "energy_above_hull_meV_per_atom": 0, "magnetic_order": "none"}, "notes_on_the_results": {"notes": ["By Löwdin's projections, Ga1's p orbital along the axis of Vzz holds 0.77 electrons, and the two across it 0.77 each on average; Ga2's p orbital along the axis of Vzz holds 0.75 electrons, and the two across it 0.75 each on average. These counts move charge from anions to cations, so they compare only between sites with like neighbours, and to about 0.03 electron. In our tests an imbalance of under 0.2 electron followed the gradient poorly.", "At Sr1, Sr2, Sr3, Ge and Si, a coarser mesh of k-points may change the gradient by up to a quarter, or by 0.04 × 10²¹ V/m² where it is small.", "Where the asymmetry is near 1, Vzz's sign and axis say little."]}, "run_times": {"this_property": ["r²SCAN single point with electric field gradients, 2 runs (7 atoms): 16 s (1,125 k-points) and 28 s (2,160 k-points) on 16 vCPUs (AMD EPYC).", "r²SCAN single point (7 atoms, 512 k-points): 49 s on 4 vCPUs (AMD EPYC).", "Together these used 15 vCPU-minutes."]}}